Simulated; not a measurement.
{"formula": "PtOF2", "space_group": "Pca2_1", "property": "electric field gradients and quadrupole couplings", "method": {"name": "r²SCAN+rVV10", "program": "dft", "known_error": "In our tests on 74 crystals, 83 quadrupole couplings of various elements lay typically 10% from the measured ones, and within 25% four times in five, though small ones can be far off."}, "notes": ["The gradients are for atoms at rest. Vzz is the tensor's principal value of largest size. A coupling is the size of eQVzz/h, for the isotope's tabulated quadrupole moment Q (Stone, IAEA, INDC(NDS)-0833, 2021). A site's number counts its element's sites in the structure's order.", "Spin–orbit coupling is left out, which can move the gradients at and beside Pt. In our tests it moved some heavy elements' by next to nothing, and Bi's in Bi₂Se₃ by over half.", "The remaining notes are on the crystal's structure and ground state.", "With spin–orbit coupling a gap in r²SCAN+rVV10 is usually too narrow, so it needn't be nearer the real one than the gap without."], "caution": "Some of these results are doubtful; see the notes after them.", "structure": {"cell": {"a": 4.895, "b": 7.478, "c": 4.938}, "sites": [["Pt", "4a", 0.007, 0.1625, 0], ["O", "4a", 0.1461, 0.0721, 0.3508], ["F", "4a", 0.1541, 0.3816, 0.1218], ["F", "4a", 0.1644, 0.7339, 0.1675]], "relaxed_in": "r²SCAN+rVV10", "starting_structure": "a calculated one from the Open Quantum Materials Database"}, "values": {"sites": {"Pt": {"Vzz_1e21_V_per_m2": null}, "O": {"Vzz_1e21_V_per_m2": -21.6, "asymmetry": 0.21, "Vzz_axis": "at 86° to its shortest bond (to Pt)", "isotope": "17O", "quadrupole_coupling_size_MHz": 13.4, "highest_NQR_line_MHz": 3.98}, "F1": {"Vzz_1e21_V_per_m2": 29.9, "asymmetry": 0.05}, "F2": {"Vzz_1e21_V_per_m2": 19.5, "asymmetry": 0.85}}}, "ground_state": {"method": "r²SCAN+rVV10", "program": "dft", "energy_above_hull_meV_per_atom": 40, "magnetic_order": "none"}, "notes_on_the_results": {"notes": ["In 10²¹ V/m², Vzz comes out as −15.1 (asymmetry 0.10) at Pt. That isn't given as a value, since it's what is left of large parts that cancel, on which our codes have disagreed.", "By Löwdin's projections, O's p orbital along the axis of Vzz holds 1.94 electrons, and the two across it 1.47 each on average. These counts move charge from anions to cations, so they compare only between sites with like neighbours, and to about 0.03 electron. In our tests such counts followed large changes of a gradient, but not always those of about 10%.", "Where the asymmetry is near 1, Vzz's sign and axis say little.", "The remaining notes are on the crystal's structure and ground state.", "In our tests on compounds of Rh, Ir, Pd, Pt or Au with oxygen or a halogen, so narrow a gap in r²SCAN+rVV10 was typically 45 to 65% narrower than HSE06's, which may itself be too wide."]}, "run_times": {"this_property": ["r²SCAN+rVV10 single point with electric field gradients (16 atoms, 216 k-points): 34 s on 4 vCPUs (AMD EPYC).", "r²SCAN+rVV10 single point (16 atoms, 216 k-points): 43 s on 4 vCPUs (AMD EPYC).", "Together these used 5.1 vCPU-minutes."]}}